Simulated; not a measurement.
{"formula": "K2CuCoCl6", "space_group": "P-1", "property": "electric field gradients and quadrupole couplings", "method": {"name": "r²SCAN+U (U = 2.3 eV on Co)", "program": "dft", "known_error": "In our tests on 74 crystals, none a known magnet or with a U, 83 quadrupole couplings lay typically 10% from the measured ones, but small ones can be far off, and in four salts with nearly degenerate d orbitals Fe's Mössbauer splittings were mostly 1.6 to 3 times too large."}, "notes": ["The gradients are for atoms at rest. Vzz is the tensor's principal value of largest size. A coupling is the size of eQVzz/h, for the isotope's tabulated quadrupole moment Q (Stone, IAEA, INDC(NDS)-0833, 2021). A site's number counts its element's sites in the structure's order.", "The gradients are those of the magnetic state, whose order, uneven filling of the orbitals or slight distortion can give a site a gradient or an asymmetry that the structure's symmetry forbids. Where it makes a site's atoms differ, the largest is given. An NQR line leaves out the hyperfine field of that order, which would split it.", "The remaining notes are on the crystal's structure and ground state.", "The crystal's structure is within 0.1 Å of space group I4/m.", "r²SCAN binds monovalent Cu in halides too weakly against divalent Cu and the metal, by 0.3 to 0.5 eV for each Cu atom in our tests against measurement. So it makes the real CuCl, CuBr and CuI unstable, and halides with less Cu too stable.", "r²SCAN+U can choose the wrong magnetic order, or give one to a crystal that really has none.", "With a U, an order of the d orbitals can distort a crystal far more than it really does."], "caution": "The crystal's structure or ground state is in some doubt; see the notes after the results.", "values": {"sites": {"K": {"Vzz_1e21_V_per_m2": -0.47, "asymmetry": 0.05, "isotope": "39K", "quadrupole_coupling_size_MHz": 0.68, "highest_NQR_line_MHz": 0.34}, "Cu": {"Vzz_1e21_V_per_m2": -11.8, "asymmetry": 0.0, "Vzz_axis": "at 90° to its shortest bond (to Cl)", "isotope": "63Cu", "quadrupole_coupling_size_MHz": 63.0, "highest_NQR_line_MHz": 31.5}, "Co": {"Vzz_1e21_V_per_m2": 8.35, "asymmetry": 0.01, "isotope": "59Co", "quadrupole_coupling_size_MHz": 84.8, "highest_NQR_line_MHz": 18.2}, "Cl1": {"Vzz_1e21_V_per_m2": 17.1, "asymmetry": 0.07, "isotope": "35Cl", "quadrupole_coupling_size_MHz": 33.7, "highest_NQR_line_MHz": 16.9}, "Cl2": {"Vzz_1e21_V_per_m2": 10.3, "asymmetry": 0.11, "isotope": "35Cl", "quadrupole_coupling_size_MHz": 20.4, "highest_NQR_line_MHz": 10.2}, "Cl3": {"Vzz_1e21_V_per_m2": 17.2, "asymmetry": 0.07, "isotope": "35Cl", "quadrupole_coupling_size_MHz": 33.9, "highest_NQR_line_MHz": 17.0}}}, "structure": {"cell": {"a": 6.616, "b": 6.646, "c": 7.055, "alpha": 117.95, "beta": 117.57, "gamma": 90.15}, "sites": [["K", "2i", 0.2499, 0.7495, 0.5001], ["Cu", "1a", 0, 0, 0], ["Co", "1e", 0.5, 0.5, 0], ["Cl", "2i", 0.1827, 0.7063, 0.9952], ["Cl", "2i", 0.2773, 0.2743, 0.5541], ["Cl", "2i", 0.2944, 0.1855, 0.0018]], "relaxed_in": "r²SCAN+U (U = 2.3 eV on Co)", "starting_structure": "a calculated one from the Alexandria database"}, "ground_state": {"method": "r²SCAN+U", "program": "dft", "energy_above_hull_meV_per_atom": 23, "magnetic_order": "antiferromagnetic"}, "notes_on_the_results": {"notes": ["By Löwdin's projections, Cu's d orbitals hold 9.45 electrons, and dxy + dx²−y² − (dxz + dyz)/2 − dz² is −0.49, with z along the axis of Vzz. These counts move charge from anions to cations, so they compare only between sites with like neighbours, and to about 0.03 electron. A positive imbalance makes Vzz more positive, but uneven p orbitals, which aren't counted, often outweigh it.", "The remaining notes are on the crystal's structure and ground state.", "The crystal's relaxation began in space group I4/m with 10 atoms in the primitive cell, and didn't keep that symmetry.", "The electrons with a U may settle in several states, and this is the lowest that a search found in this cell.", "The crystal has moments on Cu, which has no U, and in our tests on such compounds the gap in r²SCAN+U was typically a third of HSE06's."]}, "run_times": {"this_property": ["r²SCAN+U single point with electric field gradients (20 atoms, 90 k-points, spin-polarised): 46 s on 16 vCPUs (Intel Xeon).", "r²SCAN+U single point (20 atoms, 90 k-points, spin-polarised): 79 s on 16 vCPUs (Intel Xeon).", "Together these used 33 vCPU-minutes."]}}